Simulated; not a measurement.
{"formula": "BaZnGe", "space_group": "P6_3/mmc", "property": "optical response and colour of a metal", "method": {"name": "r²SCAN", "program": "dft", "known_error": "In our tests on 21 metals, its reflectance near 633 nm missed the measured one by 4 percentage points in the median, but by 19 to 28 in copper, TiN and AuAl₂, and in an earlier test by 38 in VN."}, "notes": ["The spectrum is that of independent particles, without local fields or spin–orbit coupling. The free electrons' damping isn't calculated, but taken as 0.1 eV. The transitions between bands are smeared by 0.1 eV, and their lifetimes, which would smooth peaks and dips, are left out.", "A reflectance is a flat surface's at normal incidence, and the colour is that of its mirror reflection in daylight. They and ε are means over polarisations. The film is free-standing and has that mean ε, and the sunlight is AM1.5G. The sphere is far smaller than the wavelength, and a value for a range is a mean over photon energy. The dip is the lowest clear local minimum from 390 to 750 nm, and its place is only rough.", "The lowest plasmon is taken as the first energy at which ε₁ rises through zero with an ε₂ under 2, or under 5 if that zero is sharp. The strongest peak of energy loss can lie far higher. Over 8 eV ε₁ often grazes zero, so the plasmon can be many eV wide, and another zero could have counted. Its energy hasn't been tested against measurement."], "structure": {"cell": {"a": 4.423, "c": 9.784}, "sites": [["Ba", "2a", 0, 0, 0], ["Zn", "2c", "1/3", "2/3", 0.25], ["Ge", "2d", "1/3", "2/3", 0.75]], "relaxed_in": "r²SCAN", "starting_structure": "a measured one from the Crystallography Open Database"}, "values": {"unscreened_plasma_energy_of_free_electrons_eV": 1.87, "least_unscreened_plasma_energy_over_polarisations_eV": 1.14, "polarisation_of_plasmon_and_onset": "across c", "lowest_plasmon_eV": 10.65, "interband_onset_eV": null, "reflectance_percent": {"450 nm": 34, "550 nm": 38, "633 nm": 47, "650 nm": 47}, "permittivity_at_633_nm": {"ε1": 1.2, "ε2": 16}, "dip_in_reflectance": {"wavelength_nm": 470, "reflectance_percent": 33}, "interband_ε2": {"0.5 eV": 12, "0.75 eV": 8.9, "1 eV": 6.2, "1.25 eV": 17, "1.5 eV": 22, "2 eV": 14, "3 eV": 13, "5 eV": 7.0}, "colour_CIELAB": {"L*": 69, "a*": 7, "b*": 6, "C*": 9}, "sunlight_absorbed_by_an_opaque_piece_percent": 57, "daylight_through_a_10_nm_film_percent": 40, "width_of_hyperbolic_range_eV": 0.0, "absorption_of_a_small_sphere_in_water_um2_per_um3": {"400 to 700 nm": 14, "700 to 1350 nm": 3.9}, "mean_interband_ε2_from_800_to_2500_nm": 13}, "ground_state": {"method": "r²SCAN", "program": "dft", "energy_above_hull_meV_per_atom": 0, "magnetic_order": "none"}, "notes_on_the_results": {"notes": ["The free electrons' plasma energy is 1.87 eV (2.1 across c and 1.1 along c). The plasmon is given for light polarised across c, where the crystal conducts best. That polarisation's ε₁ first rises through zero at 0.41 eV, but with an ε₂ of 24 that is too damped to count as a plasmon. The lowest zero that is sharp, or has little loss, is the plasmon at 10.65 eV.", "Up to 8 eV, the mean ε₂ of the transitions between bands has local peaks of 22 at 1.5 eV and 14 at 3.1 eV. For light polarised across c, the ε₂ of the transitions between bands is already over 1 at 0.3 eV, the lowest energy that is looked at, so no onset is given. A clear window, in which it stays under 1 just above the plasmon, is looked for only where the plasmon lies under 5 eV.", "At 633 nm, by axis, ε is −1.2 + 19i across c and 5.9 + 8.9i along c. Depending on the polarisation, it reflects 54% across c and 34% along c, a contrast of 20 points.", "Between 0.5 and 5 eV, a small sphere of it in water absorbs with its most prominent peak at 2.40 eV, where its cross-section for each volume is 17 μm² per μm³ and ε is 2.2 + 11i for the polarisation that absorbs most. By 5 eV that cross-section has risen further, to 81. The sphere's plasmon needs ε₁ near −3.5 and a small ε₂.", "From 3.19 eV to 4.79 eV, ε₁ is negative for one polarisation and positive for another, and that is the widest of several such stretches. But to count as hyperbolic it has to be larger in size than ε₂ in both, and no such range is 0.05 eV wide. Within that stretch it comes nearest at 4.20 eV, where ε is −3.4 + 8.2i across c and 7.6 + 11i along c."]}, "run_times": {"this_property": ["r²SCAN single point with independent-particle optics (6 atoms, 500 k-points, 56 empty bands): 11 min on 4 vCPUs (Intel Xeon)."]}}